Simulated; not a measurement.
{"formula": "Cu8Ge3", "space_group": "C2/m", "property": "electric field gradients and quadrupole couplings", "method": {"name": "r²SCAN", "program": "dft", "known_error": "In our tests on 74 crystals, 83 quadrupole couplings of various elements lay typically 10% from the measured ones, and within 25% four times in five, though small ones can be far off."}, "notes": ["The gradients are for atoms at rest. Vzz is the tensor's principal value of largest size. A coupling is the size of eQVzz/h, for the isotope's tabulated quadrupole moment Q (Stone, IAEA, INDC(NDS)-0833, 2021). A site's number counts its element's sites in the structure's order."], "caution": "Some of these results are doubtful; see the notes after them.", "values": {"sites": {"Cu1": {"Vzz_1e21_V_per_m2": 1.06, "asymmetry": 0.05, "Vzz_axis": "at 65° to its shortest bond (to Ge)", "isotope": "63Cu", "quadrupole_coupling_size_MHz": 5.66, "highest_NQR_line_MHz": 2.83}, "Cu2": {"Vzz_1e21_V_per_m2": 1.1, "asymmetry": 0.25, "Vzz_axis": "at 54° to its shortest bond (to Cu)", "isotope": "63Cu", "quadrupole_coupling_size_MHz": 5.85, "highest_NQR_line_MHz": 2.95}, "Cu3": {"Vzz_1e21_V_per_m2": -0.43, "asymmetry": 0.51, "Vzz_axis": "at 72° to its shortest bond (to Ge)", "isotope": "63Cu", "quadrupole_coupling_size_MHz": 2.27, "highest_NQR_line_MHz": 1.19}, "Cu4": {"Vzz_1e21_V_per_m2": -1.82, "asymmetry": 0.1, "Vzz_axis": "at 37° to its shortest bond (to Cu)", "isotope": "63Cu", "quadrupole_coupling_size_MHz": 9.69, "highest_NQR_line_MHz": 4.86}, "Ge1": {"Vzz_1e21_V_per_m2": 1.92, "asymmetry": 0.02, "isotope": "73Ge", "quadrupole_coupling_size_MHz": 9.12, "highest_NQR_line_MHz": 1.52}, "Ge2": {"Vzz_1e21_V_per_m2": 4.41, "asymmetry": 0.58, "isotope": "73Ge", "quadrupole_coupling_size_MHz": 20.9, "highest_NQR_line_MHz": 3.39}}}, "structure": {"cell": {"a": 8.15, "b": 3.669, "c": 9.516, "beta": 103.62}, "sites": [["Cu", "4i", 0.1742, 0, 0.2702], ["Cu", "4i", 0.2762, 0, 0.9112], ["Cu", "4i", 0.365, 0, 0.5466], ["Cu", "4i", 0.4511, 0, 0.1804], ["Ge", "2a", 0, 0, 0], ["Ge", "4i", 0.103, 0, 0.6457]], "relaxed_in": "r²SCAN", "starting_structure": "a calculated one from the Alexandria database"}, "ground_state": {"method": "r²SCAN", "program": "dft", "energy_above_hull_meV_per_atom": 62, "magnetic_order": "none"}, "notes_on_the_results": {"notes": ["At Cu1, a coarser mesh of k-points changes the gradient by 5%.", "At Cu2, a coarser mesh of k-points changes the gradient by 6%.", "At Cu3, a coarser mesh of k-points changes the gradient by 8%.", "By Löwdin's projections, Cu1's d orbitals hold 9.75 electrons, and dxy + dx²−y² − (dxz + dyz)/2 − dz² is +0.01, with z along the axis of Vzz; Cu2's d orbitals hold 9.75 electrons, and dxy + dx²−y² − (dxz + dyz)/2 − dz² is +0.02, with z along the axis of Vzz; Cu4's d orbitals hold 9.75 electrons, and dxy + dx²−y² − (dxz + dyz)/2 − dz² is −0.04, with z along the axis of Vzz. These counts move charge from anions to cations, so they compare only between sites with like neighbours, and to about 0.03 electron. A positive imbalance makes Vzz more positive, but uneven p orbitals, which aren't counted, often outweigh it.", "At Ge1 and Ge2, a coarser mesh of k-points may change the gradient by up to a quarter, or by 0.04 × 10²¹ V/m² where it is small."]}, "run_times": {"this_property": ["r²SCAN single point with electric field gradients, 2 runs (11 atoms): 21 s (768 k-points) and 33 s (1,536 k-points) on 16 vCPUs (AMD EPYC).", "r²SCAN single point (11 atoms, 768 k-points): 31 s on 16 vCPUs (AMD EPYC).", "Together these used 23 vCPU-minutes."]}}